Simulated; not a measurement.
{"formula": "BaMoO4", "space_group": "I4_1/a", "property": "surface energy and band edges", "of": {"face": "(0 0 1)", "termination": "2 O, with BaMo at 0.99 Å beneath it as cut"}, "method": {"name": "r²SCAN on a slab, with HSE06 for the band edges that are marked so", "program": "dft", "known_error": "In our tests on ten faces, ionisation energies were on average 0.4 eV off in HSE06 and 0.8 in r²SCAN, and up to 1.1 and 1.7 too low (MgO), and seven faces' affinities 0.3 and 0.4 eV off on average, and up to 0.9 and 1.2; the surface energy is untested."}, "notes": ["The band edges are the crystal's own, and leave out the face's states in the gap.", "The cut breaks 12.7 Ba–O (2.75 Å) bonds per nm², for the two new faces together.", "The slab is bare and stoichiometric. A learned potential (PET-OMat) chose its cut and starting positions, from which r²SCAN relaxed it, with its middle held. A reconstruction may have been missed.", "The remaining notes are on the crystal's structure and ground state.", "In a wide-gap oxide of Ti, V, Nb, Ta, Mo or W, the gap in r²SCAN is typically 0 to 15% below the measured edge of absorption, by our tests."], "caution": "The crystal's structure or ground state is in some doubt; see the notes after the results.", "structure": {"origin_choice": 2, "cell": {"a": 5.615, "c": 12.761}, "sites": [["Ba", "4a", 0, 0.25, 0.125], ["Mo", "4b", 0, 0.25, 0.625], ["O", "16f", 0.1209, 0.0177, 0.7025]], "relaxed_in": "r²SCAN", "starting_structure": "a measured one from the Crystallography Open Database", "slab": {"atoms": 36, "thickness_A": 19.1, "surface_cell": {"a": 5.62, "b": 5.62, "gamma": 90.0}}}, "values": {"surface_energy_J_per_m2": 0.44, "ionisation_energy_eV": 7.28, "electron_affinity_eV": 2.78, "ionisation_energy_hse06_eV": 8.04, "electron_affinity_hse06_eV": 2.45, "gap_at_face_eV": 4.4, "filled_surface_states_above_valence_top_eV": 0.1, "tensile_surface_stress_averaged_over_directions_N_per_m": 0.7, "outer_atoms_move_out_from_slab_middle_A": {"O": -0.11}}, "ground_state": {"method": "r²SCAN", "program": "dft", "energy_above_hull_meV_per_atom": 0, "magnetic_order": "none"}, "notes_on_the_results": {"notes": ["The remaining notes are on the crystal's structure and ground state.", "Learned potentials relaxed some other structures of this formula and put them higher, and DFT didn't calculate them, so one may still be lower."]}, "run_times": {"this_property": ["The learned potential PET-OMat, first guess at the structure, which DFT may not use (12 atoms): 8 s on 4 vCPUs (AMD EPYC).", "The learned potential PET-OMat, screening and relaxations of candidate slabs, 3 runs (at most 128 atoms): from 83 s (1 face) to 7.3 min (14 faces) on 16 vCPUs (Intel Xeon), summing to 10 min.", "r²SCAN relaxation in a fixed cell, 6 runs (9 k-points, cell with vacuum): from 18 s (24 atoms, 4 steps) to 5.8 min (60 atoms, 7 steps) on 16 vCPUs (AMD EPYC), summing to 11 min.", "r²SCAN single point, 7 runs: from 9 s (12 atoms, 4×4×4 k-mesh) to 98 s (24 atoms, 16 k-points, cell with vacuum) on 4 vCPUs, summing to 4.7 min.", "r²SCAN single point, 5 runs (cell with vacuum): from 10 s (36 atoms, 12 k-points) to 54 s (60 atoms, 9 k-points) on 16 vCPUs (AMD EPYC), summing to 2.1 min.", "r²SCAN single point with band energies, 3 runs (cell with vacuum): from 27 s (36 atoms, 16 k-points, bands at 38 k-points) to 95 s (48 atoms, 12 k-points, bands at 29 k-points) on 16 vCPUs, summing to 2.9 min.", "r²SCAN single point with band energies (12 atoms, 32 k-points, bands at 1 k-point): 6 s on 4 vCPUs (Intel Xeon).", "HSE06 single point with band energies (12 atoms, 32 k-points, bands at 1 k-point): 41 s on 16 vCPUs (Intel Xeon).", "HSE06 single point, 3 runs (cell with vacuum): from 5.2 min (24 atoms, 9 k-points) to 21 min (36 atoms, 4 k-points) on 16 vCPUs (Intel Xeon), summing to 34 min.", "Together these used 17 vCPU-hours.", "These runs were for 3 cuts of its faces together."]}}